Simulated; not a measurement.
{"series": "Scattering at Al3Y(0001), with adsorbed oxygen", "what_changes": "its amount", "about": "These values are gathered from the members' own records, and the series may have further members that aren't given here. A pair of members is compared in the methods that have both. The methods disagree on it if two put it in opposite orders, each by more than any stated margin, and it's otherwise too close to tell if one is within that margin. Signs are counted likewise. A percentage is null where the mean size is within the margin. Agreement between methods doesn't show that they're right.", "quantities": [{"quantity": "drift_lost", "methods_and_checks": ["Plane-wave PAW DFT in the DFT code gave the probabilities with which the face reflects each Bloch state at the Fermi level of a half-infinite crystal into each other one. Boltzmann's equation then gave what that costs a current along the face, with the crystal's own band velocities and one mean free path for all states. Nothing is fitted. Structures were relaxed in r²SCAN (with rVV10 under a sheet), in cells about 1 nm wide, but for steps and ordered layers. A learned potential first relaxed any defects and roughness, and annealed or melted any cover that was laid at random, which may have ordered. All methods share those structures. Faces and their endings were chosen by their geometry, and not by their energies. drift_lost is 0 for a face that keeps every electron's velocity along it, and 1 for a diffuse one, and it passes 1 where electrons are turned back. One minus it is the specularity that gives a thick film the same resistivity under Fuchs' boundary condition on this crystal's own Fermi surface. That isn't the one that the free-electron formula would fit, nor the share that keeps its wavevector. The added resistivity times the thickness is for one such face on a film that is much thicker than the mean free path, and doesn't depend on that path. Both are means over the current's directions in the face, unless one is named. A point defect's cross-section is the rise in drift_lost over the flat bare face's, times the area for each defect. The atoms are frozen. Left out are roughness on scales beyond the cell, any conduction by surface states or by a covering layer itself, collisions while an electron lingers at the face, and a thin film's own quantised bands. This method missed its lab check. The main method differed from 14 measured rises in resistivity of thin single-crystal films, of 6 elemental metals, by a factor of 1.8 on average (all too low), with a guessed roughness or cover and the other face diffuse. In the one magnet it was over fourfold too low. It differed from 12 measured effects of covering or roughening a face by a factor of 2.0 on average, and on differences between one metal's covers did hardly better than predicting none. Nearly all of those measurements are from one laboratory. No compound has a firm check. Earlier calculations of scattering at faces missed too. For adsorbates in eight small cells, a cutoff of 570 eV, a thicker slab and a denser self-consistent mesh each moved drift_lost by at most 1.5%, four times the summed k-points by at most 3% (but one bare face's by 7%), and a deeper and finer relaxation by at most 6%. Cells 1.5 times as wide moved it by at most 3% for four rough faces and by +13% for an oxidised one, and raised four lone adsorbates' cross-sections by 0 to 23%. A smearing of 0.2 eV can itself change a face's reflections. Quantum wave packets, in tight-binding models fitted to DFT, were run on wide unrelaxed films 4 to 10 nm thick, with a lifetime of 15 fs. Their rise over the bulk's resistivity was the following multiple of this model's for the same finite film: 1.07 to 1.4 for rough Cu(111) and Cu(100), 1.4 to 1.6 for rough Rh(111), 1.6 to 2.4 for rough Mo(100), 0.8 to 0.9 for flat Cu(111), 1.2 to 1.3 for flat Rh(111), and 1.6 to 1.9 for flat Mo(100). On flat Cu(100) they gave a rise of 2 to 4%, where this model gives under 0.5%."], "members": [{"member": "flat and bare", "r²SCAN": 0.336, "PBEsol": 0.335, "LAK": 0.323}, {"member": "one adsorbed O in the cell", "note": "It has one in each 137 Å². Even the face's atoms over 4.8 Å from the defect moved by 0.17 Å rms, so its cross-section may include a change of the whole cell's reconstruction, and not be a lone defect's.", "r²SCAN": 0.621, "PBEsol": 0.636, "LAK": 0.6}, {"member": "about 8 O atoms on each nm², laid at random and annealed", "note": "Its two samples' drift_lost differs by 0.09.", "r²SCAN": 0.706, "PBEsol": 0.722, "LAK": 0.696}, {"member": "about 16 O atoms on each nm², laid at random and annealed", "r²SCAN": 0.654, "PBEsol": 0.664, "LAK": 0.648}], "agreement": {"margin": 0.02, "all methods": {"on_each_member's_sign": {"agree": 4, "disagree": 0}, "on_each_pair's_order": {"agree": 6, "disagree": 0}}, "PBEsol against r²SCAN": {"on_each_member's_sign": {"agree": 4, "disagree": 0}, "on_each_pair's_order": {"agree": 6, "disagree": 0}, "mean_difference": 0.01, "mean_absolute_difference_as_percent_of_the_mean_size": 1.8, "mean_absolute_difference_in_changes_between_members_as_percent_of_their_mean_size": 4.9}, "LAK against r²SCAN": {"on_each_member's_sign": {"agree": 4, "disagree": 0}, "on_each_pair's_order": {"agree": 6, "disagree": 0}, "mean_difference": -0.0125, "mean_absolute_difference_as_percent_of_the_mean_size": 2.2, "mean_absolute_difference_in_changes_between_members_as_percent_of_their_mean_size": 4.2}}}]}